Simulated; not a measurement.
{"formula": "SrMgP3O2N5", "space_group": "P2_1/c", "property": "point defect", "of": {"defect": "Al on Mg's site"}, "method": {"name": "r²SCAN supercell at one k-point, searched from several starting structures in PBEsol, corrected for its size, and set against HSE06's band edges", "program": "VASP 6.6.1, with our DFT code for the band edges and the permittivity, and pydefect 0.10.1 for the correction"}, "notes": ["Charges from +1 to −1 were calculated, in a supercell of 96 atoms whose images lie 9.6 Å apart. There, at one mean-value k-point, away from Γ, VASP relaxed eleven defect structures with PBEsol, and then, with r²SCAN, the best at each charge that the defect held. A relaxation stops, often at its first step in the second functional, once it is predicted to gain under 4 meV more in the first or 8 meV in the second, and that gain is counted. One that runs out of steps may have up to 50 meV left. The size correction (after Kumagai and Oba) uses a static permittivity of 9.3 to 10.6 by axis.", "The remaining notes are on the crystal's structure and ground state.", "The gap in r²SCAN is typically 20 to 30% too narrow, by our tests."], "caution": "Some of these results are doubtful; see the notes after them.", "structure": {"cell": {"a": 6.942, "b": 6.622, "c": 13.954, "beta": 118.42}, "sites": [["Sr", "4e", 0.0188, 0.2457, 0.3935], ["Mg", "4e", 0.4797, 0.0065, 0.115], ["P", "4e", 0.2242, 0.2406, 0.7102], ["P", "4e", 0.2408, 0.7245, 0.9116], ["P", "4e", 0.4366, 0.5172, 0.1195], ["O", "4e", 0.2125, 0.0917, 0.1298], ["O", "4e", 0.2788, 0.55, 0.4502], ["N", "4e", 0.0142, 0.6997, 0.7992], ["N", "4e", 0.2295, 0.5822, 0.0029], ["N", "4e", 0.3243, 0.0239, 0.6971], ["N", "4e", 0.3911, 0.2046, 0.3381], ["N", "4e", 0.4478, 0.6889, 0.8898]], "relaxed_in": "r²SCAN", "starting_structure": "a calculated one from the Materials Project"}, "values": {"host_band_gap_eV": 5.62, "stable_charges": [1, 0], "further_charges_may_be_stable": true, "transition_levels": [{"charges": "+1/0", "above_valence_band_eV": null, "below_conduction_band_eV": null}], "formation_energy_with_fermi_level_at_valence_band_top_eV": {"+1": -1.72, "0": null, "-1": 8.35}, "formation_energy_with_fermi_level_in_mid_gap_eV": 1.09, "growth_for_these_energies": {"favours_the_defect": "most", "chemical_potentials_from_elements_at_0_K_eV": {"Al": -2.4, "Mg": -2.42}, "in_equilibrium_with": ["N₂ gas at 1000 K and 1 bar", "solid SrP₂N₄ from the Materials Project", "solid Sr₃(PO₄)₂ from the Materials Project", "solid Al₂O₃ from the Materials Project", "solid SrP₇ (structure by analogy)"]}, "unpaired_electrons": {"+1": 0, "0": 1}}, "ground_state": {"method": "r²SCAN", "program": "our DFT code", "energy_above_hull_meV_per_atom": 0, "magnetic_order": "none"}, "notes_on_the_results": {"notes": ["Aligned by the mean electrostatic potential, HSE06's valence-band top lies 0.65 eV below r²SCAN's, and its conduction-band bottom 0.20 eV above r²SCAN's, whose gap is 4.77 eV with the supercell's settings. Unless it is said below, a deep level stays put while those edges move, so its depth changes by that edge's shift.", "It isn't known whether the defect can turn negative.", "At a charge of +1, it has 3 O at 1.89 to 2.19 Å and 3 N at 1.96 to 2.23 Å, where Mg had 3 O at 2.04 to 2.27 Å and 3 N at 2.09 to 2.32 Å. At a charge of 0 the defect has the localised electron. 30% of its orbital is on one P, with 32% in all on two N and 24% on one O nearby. The P's bond to O, of 1.54 Å, lengthens by 0.09 Å, and its 3 bonds to N, of 1.61 to 1.66 Å, lengthen by between 0.05 and 0.25 Å. The P moves 0.25 Å relative to those neighbours.", "At a charge of −1 it or the atoms near it can rearrange, but the best such structure that was found misses being stable by 0.30 eV where it comes nearest: it has 2 O at 1.92 to 2.21 Å and 2 N at 2.22 to 2.47 Å, where Mg had 3 O at 2.04 to 2.27 Å and 3 N at 2.09 to 2.32 Å (of which 1 O is now 2.88 Å away and 1 N is now 2.67 Å away), and lies 0.6 Å off the site.", "The following capture's numbers are only for information, and aren't settled, since the energy of one of its two charges isn't. At a charge of 0 the defect can capture a hole from the valence-band top, which frees 4.15 eV. The atoms then move, by 3.6 amu^½ Å in mass-weighted distance, and give 2.57 eV to phonons, so the emission peaks at 1.58 eV. Of that relaxation, 0.28 eV is the correction for the cell's size, mostly for the ions' polarisation beyond it. The motion and its forces are only those within the cell. By the forces that set off that motion, the phonons' mean energy is 62 meV, and so the Huang–Rhys factor is 42. That makes the band 0.94 eV wide at half its height in the cold, and 1.03 eV at 300 K. The two states' parabolas cross 0.24 eV up, which is the classical barrier to capture without light. Any error in HSE06's gap passes into these energies.", "At a charge of 0 the electron is loosely trapped. In our tests such ones came out up to 1.1 eV deeper than in HSE06, so that charge's energy and levels aren't settled.", "These numbers aren't settled, and are only for information. With the Fermi level at the valence-band top, the formation energy came out at 2.43 eV at a charge of 0. A localised carrier's energy is from an orbital of the distorted cell without it, and moves with its band edge from r²SCAN to HSE06. Counted from the valence-band top, the runs put the level (+1/0) at 4.15 eV.", "N₂ and O₂ are taken as no richer than at 1000 K and 1 bar, and all else is at 0 K. With the Fermi level less than 1.72 eV above the valence-band top its energy is below zero, so it would form until it had pushed the Fermi level back.", "Only the nearest neighbours are listed, so longer bonds may be left out. HSE06 often makes so wide a gap too narrow, by a few tenths of an eV or, in the widest, by over 2 eV, so levels may lie further from one edge or both than is given, and one just inside the true gap may be missed. The edges' error also passes into the formation energies of charged states, and of those with a shallow or localised carrier."], "on_the_method": {"known_error": "Twenty donors' levels were 0.15 eV from measured ones on average, but the seven deeper than 0.1 eV were 0.4 off and the worst 1.4; formation energies were 0.5 eV off for Schottky and Frenkel pairs, nearly all in halides, and a like calculation of neutral oxygen vacancies was 0.8 eV off."}}, "run_times": {"this_property": ["Our DFT code, r²SCAN single point (48 atoms, 18 k-points): 12 s on 16 vCPUs (Intel Xeon).", "Our DFT code, HSE06 single point with band energies (48 atoms, 8 k-points, bands at 1 k-point): 92 s on 16 vCPUs (AMD EPYC).", "Our DFT code, r²SCAN single point with band energies (48 atoms, 36 k-points, bands at 4 k-points): 18 s on 16 vCPUs (Intel Xeon).", "Our DFT code, r²SCAN DFPT Γ-point phonons, permittivity and Born charges with their ground state (48 atoms, 18 k-points, further k-points of its own for the field's response): 2.3 min on 16 vCPUs (AMD EPYC).", "pydefect, finite-size charge corrections, 16 runs: 2 to 4 s each on 4 vCPUs (AMD EPYC), summing to 34 s.", "Its runs, timed or not, include those on the perfect crystal, and any on an element, but not those behind its hull of competing phases."]}}